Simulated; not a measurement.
{"material": "amorphous Al₇₂Ta₂₈ oxide", "nominal_atomic_percent": {"Al": 25.9, "O": 64.03, "Ta": 10.07}, "how_its_cells_were_made": "The learned potential PET-MAD-S 1.6 cooled 6 melts of about 100 atoms (starting temperature 3800 to 4300 K) at 83 to 95 K/ps, with its pressure corrected to DFT's, to 45% of their starting temperature, and then to 300 K in a few ps. VASP, in r²SCAN+rVV10 without spin, then relaxed each glass's atoms and volume at 0 K. Springs kept the hot anions from pairing. So fast a quench leaves more disorder than a real glass has, and the composition may really crystallise or unmix.", "cell": "Number 2 of 6. One cell's values scatter about the glass's.", "atoms_in_the_cell": {"Al": 26, "O": 64, "Ta": 10}, "structure": {"method": "A learned potential's quench, last relaxed in r²SCAN+rVV10 by our DFT code.", "cubic_cell_side_angstrom": 10.538, "positions_angstrom": {"Al": [[2.28, 6.47, 9.99], [4.47, 8.14, 0.52], [1.52, 2.97, 7.65], [1.86, 7.97, 5.7], [6.16, 5.37, 8.3], [10.48, 3.85, 9.68], [1.56, 1.81, 0.67], [5.91, 5.5, 0.77], [7.51, 4.13, 2.64], [3.21, 9.89, 6.83], [3.52, 2.21, 3.17], [4.1, 1.51, 8.7], [2.67, 4.62, 5.12], [7.18, 0.85, 8.95], [1.27, 0.27, 4.28], [5.56, 2.42, 0.88], [8.6, 4.45, 7.51], [0.61, 6.1, 7.42], [3.77, 10.47, 1.89], [3.78, 6.48, 7.16], [2.09, 9.67, 9.81], [8.44, 7.04, 1.61], [6.96, 9.16, 0.8], [10.16, 8.23, 9.68], [3.69, 4.09, 9.46], [6.81, 8.34, 3.94]], "O": [[2.76, 0.62, 3.36], [8.14, 7.51, 4.74], [8.14, 10.28, 1.5], [0.1, 4.45, 0.84], [9.25, 3.37, 6.26], [6.03, 7.5, 10.37], [10.49, 1.52, 1.25], [3.91, 3.14, 4.58], [9.97, 7.13, 2.42], [0.52, 1.5, 7.36], [1.86, 9.87, 5.68], [3.36, 5.34, 3.52], [1.52, 3.49, 5.91], [6.89, 1.76, 10.44], [7.68, 6.12, 8.71], [7.05, 8.75, 6.89], [3.09, 0.04, 8.47], [0.39, 9.68, 3.29], [3.25, 8.14, 6.82], [2.56, 0.33, 0.54], [8.98, 8.44, 8.29], [4.25, 2.46, 10.2], [2.33, 2.89, 1.96], [0.73, 4.49, 8.2], [9.39, 5.97, 6.87], [5.76, 3.97, 1.67], [1.21, 2.57, 9.67], [6.89, 9.69, 9.55], [9.02, 0.78, 9.48], [0.74, 8.85, 0.5], [3.18, 8.73, 2.05], [7.96, 0.73, 7.31], [1.1, 4.6, 3.78], [5.39, 4.78, 9.72], [9.07, 4.12, 3.57], [3.3, 2.96, 8.0], [0.58, 9.63, 8.79], [6.52, 4.6, 4.1], [7.59, 5.54, 1.47], [9.59, 9.78, 6.1], [8.63, 7.93, 0.09], [0.38, 7.74, 6.55], [6.33, 2.04, 5.4], [2.03, 7.66, 3.97], [5.16, 7.68, 4.18], [3.19, 5.71, 8.63], [4.32, 5.08, 6.12], [4.6, 10.46, 6.0], [0.7, 6.85, 9.18], [5.2, 9.66, 1.06], [1.91, 6.61, 1.51], [0.2, 1.64, 4.32], [4.62, 6.6, 1.49], [5.66, 1.1, 8.05], [6.75, 4.28, 7.06], [2.71, 4.81, 0.24], [3.09, 8.13, 9.96], [8.88, 3.7, 9.08], [7.15, 8.07, 2.25], [2.07, 6.08, 6.18], [4.74, 1.46, 2.14], [7.84, 2.48, 2.13], [6.87, 9.99, 4.49], [5.46, 6.9, 7.8]], "Ta": [[9.87, 0.21, 7.77], [8.66, 1.36, 0.92], [9.0, 7.97, 6.31], [1.56, 4.73, 1.91], [6.41, 0.27, 6.08], [3.76, 7.11, 3.15], [5.64, 3.79, 5.43], [10.3, 3.38, 4.75], [7.04, 7.93, 8.68], [0.89, 8.24, 2.29]]}}, "density": {"method": "The volume that VASP's r²SCAN+rVV10 gave after the learned potential's quench.", "known_error": "It was 4% from the measured density (root mean square) in 45 oxide glasses and dense films.", "g_per_cm3": 5.02}, "thermal_conductivity": {"method": "Calculated by the harmonic theory of Allen and Feldman, in r²SCAN+rVV10 without spin, by our plane-wave PAW DFT code. That relaxed the cell's atoms again at its volume, to 0.003 eV/Å, and found its force constants by perturbation theory, at 500 eV and Γ. They were interpolated to 4×4×4 wavevectors, with the long-ranged forces of the Born charges. A mode's diffusivity sums its couplings to the others by the heat flux, and we gave that sum's delta function a Gaussian's standard deviation of 1.4 meV, which is four spacings of the lower half of the modes. The modes have Bose–Einstein statistics, and the structure is frozen at every temperature. Anharmonicity, the long free paths of sound waves, any electrons' heat and a film's interfaces are left out.", "known_error": "It usually reads low, and it failed its check on films. For about 55 bulk oxide glasses at room temperature, it gave a median 0.8 of the measured value, and 0.65 to 1.1 for eight in ten. About a quarter of those were measured as diffusivities, which we multiplied by our own heat capacities. For 19 oxide and nitride films the median was 0.8 too, but that range was 0.5 to 1.6, and it predicted the changes between one laboratory's films no better than assuming none. In–Zn and In–Ga–Zn oxides read 0.45 to 0.75, and no oxide of Hf or Zr could be checked. Other temperatures are nearly unchecked, and the cold values can be much lower still, as Si₃N₄'s was at 100 K.", "at_300_k_w_per_m_k": 0.946, "along_x_y_and_z_at_300_k_w_per_m_k": [0.968, 1.01, 0.856], "by_temperature_w_per_m_k": {"100 K": 0.38, "150 K": 0.584, "200 K": 0.741, "250 K": 0.858, "300 K": 0.946, "400 K": 1.06, "500 K": 1.13, "600 K": 1.17}}, "dielectric_response": {"method": "Perturbation theory in r²SCAN+rVV10 by our DFT code, on a shifted 2×2×2 mesh, with the ions' part from the harmonic modes at Γ. One soft mode can dominate that part in a cell.", "known_error": "These weren't themselves checked against measurements. In 356 oxide cells both constants were a median 2% above those of a method in VASP, whose static constant erred by about 25% against measured oxides. That one was 1.6 to 1.8 times too high for five of nine films with much La or Zr, and only 0.4 to 0.6 of the four highest measured constants, those of Nb₂O₅, SrTa₂O₆, LaLuO₃ and a bismuth borate.", "electronic_dielectric_constant": 3.27, "static_dielectric_constant": 10.8, "mean_born_charges_e": {"Al": 2.98, "O": -2.0, "Ta": 5.05}}, "run_times": ["r²SCAN+rVV10 relaxation, perturbation theory with a field and Allen–Feldman sums in our DFT code (100 atoms): 381 s on 16 vCPUs (AMD EPYC)."]}